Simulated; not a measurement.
{"guest": "Ir", "face": "MnP-type RhSi(011)", "about": "Ir in place of Si, from the face inwards. That bears on whether it gathers at the face of a growing film of RhSi, or is buried in it. The face was cut from the crystal with a = 5.57, b = 3.11, c = 6.39 Å, with Si outermost.", "method": "Plane-wave PAW DFT in VASP 6.6.1, with its usual datasets at 450 eV. rev-vdW-DF2 made the structures, from the proposals of the learned potential PET-MAD. RPBE, BEEF-vdW and r²SCAN+rVV10 are single points on those, with all lengths scaled to each one's own lattice. The face is an ideal one, in a small cell with no other defect, and energies are electronic unless they say otherwise. The slab is Rh32Si32, 9.8 Å thick with its lowest 20 atoms held, in a cell of 0.79 nm² by 23.6 Å. Its k-mesh is 3×3 for structures and 4×4 shifted for energies, which are extrapolated from a Gaussian smearing of 0.2 eV, and have a dipole correction. The slab's runs have no spin, and each state was tested for a magnet from one start in rev-vdW-DF2. Against rev-vdW-DF2's, lengths are +0.8% in RPBE, +0.5% in BEEF-vdW, -0.5% in r²SCAN+rVV10. The guest is counted from solid Ir, and the atom that it replaces from solid Si, which needn't be in equilibrium with this compound.", "search": "One Si atom was replaced in each of 4 of its planes. At each site, PET-MAD relaxed 32 starts up to 1.5 Å off the site, and DFT the lowest one or two that stayed within 2.4 Å of it and left the other atoms on theirs. Any structure in which whole planes of the film had slid was set aside, even if lower, since these values are for the unfaulted film. The guest may be lower between the atoms, on top of the face, or where a neighbour has filled the site, none of which is sought here, and nor is any barrier.", "known_errors": ["Our check against measurements, mostly quoted ones, had only lone atoms in pure metals, with no halogen and only two on a lattice site. It added the interstitials' zero-point energies. For the deepest H's energy against the enthalpy of solution in the bulk, in 14 cases (H), rev-vdW-DF2 was off by a mean 0.11 eV (24% of their mean size), and by 21% in the changes between them, which met our mark. The first figure is 42% in RPBE, 52% in BEEF-vdW and 23% in r²SCAN+rVV10. For the face's state against the deepest, beside the enthalpy of segregation, in 15 cases (C, S, Si and H), rev-vdW-DF2 was off by a mean 0.29 eV (23% of their mean size), and by 56% in the changes between them, which missed our mark. The first figure is 25% in RPBE, 25% in BEEF-vdW and 30% in r²SCAN+rVV10. Those on a lattice site were off by 0.70 eV (50%) and 0.75 eV (79%), against measurements that we had marked beforehand as weak.", "In random samples, the differences between a case's states and tops moved by a mean 0.01 eV (1% of their mean size) and at most 0.10 eV, in 174 cases, with two more k-points each way in rev-vdW-DF2. Lone atoms' formation energies then moved by a mean 0.01 eV (1% of their mean size) and at most 0.14 eV, in 171 cases. The Bader charges' grid wasn't tested.", "Our DFT code, a second code with its own datasets, differed on the energies between states and tops by a mean 0.02 eV (1% of their mean size) and at most 0.14 eV, in 122 cases, and in r²SCAN+rVV10 by a mean 0.02 eV (1% of their mean size) and at most 0.15 eV, in 122 cases. It didn't repeat the formation energies.", "On lattice sites, a larger slab moved those differences in rev-vdW-DF2 by a mean 0.11 eV (13% of their mean size) and at most 0.53 eV, in 18 cases, and the formation energies by a mean 0.09 eV (5% of their mean size) and at most 0.59 eV, in 20 cases.", "Between the atoms, a larger slab moved those differences in rev-vdW-DF2 by a mean 0.08 eV (4% of their mean size) and at most 0.37 eV, in 9 cases, and the formation energies by a mean 0.05 eV (4% of their mean size) and at most 0.20 eV, in 9 cases.", "With three times the starts, on the same potential, 1 of 119 states and 1 of 15 tops were new or over 0.05 eV lower."], "sites": [{"site_under_the_outermost_atoms_Å": 0.0, "the_guest_lies": "in the site", "formation_energy_eV": {"rev-vdW-DF2": 3.01, "RPBE": 2.79, "BEEF-vdW": 2.71, "r²SCAN+rVV10": 3.1, "range": "0.39 eV, 13% of their mean size", "signs": "agree"}, "energy_over_that_at_4.2_Å_eV": {"rev-vdW-DF2": -0.72, "RPBE": -0.8, "BEEF-vdW": -0.84, "r²SCAN+rVV10": -0.85, "range": "0.13 eV, 16% of their mean size", "signs": "agree"}, "in_rev-vdW-DF2": {"move_off_the_site_Å": 0.5, "height_over_the_clean_face's_outermost_atoms_Å": 0.37, "nearest_neighbours_Å": {"Si": [2.39], "Rh": [2.52, 2.55, 2.64, 2.64]}, "bader_charge_e": -0.43, "largest_move_of_a_film_atom_Å": 0.17, "it_and_its_neighbours_Å": "Ir 0.00 0.00 0.37; Si -1.08 -1.31 -1.31; Rh -2.18 0.81 -0.62; Rh 1.31 -1.83 -0.84; Rh 2.38 0.69 -0.54; Rh 0.05 2.43 -0.68"}}, {"site_under_the_outermost_atoms_Å": 1.4, "the_guest_lies": "in the site", "formation_energy_eV": {"rev-vdW-DF2": 3.13, "RPBE": 3.01, "BEEF-vdW": 3.02, "r²SCAN+rVV10": 3.34, "range": "0.33 eV, 11% of their mean size", "signs": "agree"}, "energy_over_that_at_4.2_Å_eV": {"rev-vdW-DF2": -0.59, "RPBE": -0.58, "BEEF-vdW": -0.53, "r²SCAN+rVV10": -0.62, "range": "0.09 eV, 16% of their mean size", "signs": "agree"}, "in_rev-vdW-DF2": {"move_off_the_site_Å": 0.34, "height_over_the_clean_face's_outermost_atoms_Å": -1.4, "nearest_neighbours_Å": {"Si": [2.34, 2.73], "Rh": [2.52, 2.55, 2.58, 2.6, 2.6, 2.77]}, "bader_charge_e": -0.55, "largest_move_of_a_film_atom_Å": 0.48, "it_and_its_neighbours_Å": "Ir 0.00 0.00 -1.40; Si 1.10 1.50 0.01; Rh 0.81 0.51 -3.73; Rh 2.29 -0.59 -0.44; Rh -1.28 2.04 -0.46; Rh -2.43 -0.59 -0.70; Rh 0.00 -2.38 -0.36; Si -0.13 2.50 -2.48; Rh -1.33 -1.36 -3.41"}}, {"site_under_the_outermost_atoms_Å": 2.6, "the_guest_lies": "in the site", "formation_energy_eV": {"rev-vdW-DF2": 3.48, "RPBE": 3.3, "BEEF-vdW": 3.21, "r²SCAN+rVV10": 3.6, "range": "0.39 eV, 11% of their mean size", "signs": "agree"}, "energy_over_that_at_4.2_Å_eV": {"rev-vdW-DF2": -0.25, "RPBE": -0.29, "BEEF-vdW": -0.33, "r²SCAN+rVV10": -0.35, "range": "0.10 eV, 33% of their mean size", "signs": "agree"}, "in_rev-vdW-DF2": {"move_off_the_site_Å": 0.32, "height_over_the_clean_face's_outermost_atoms_Å": -2.33, "nearest_neighbours_Å": {"Si": [2.4, 2.52, 2.58], "Rh": [2.6, 2.61, 2.62, 2.62, 2.66, 2.79]}, "bader_charge_e": -0.66, "largest_move_of_a_film_atom_Å": 0.54, "it_and_its_neighbours_Å": "Ir 0.00 0.00 -2.33; Si 2.12 0.75 -1.47; Si 1.00 1.47 -4.11; Si 0.89 -0.88 -0.07; Rh -0.10 -2.41 -3.30; Rh -0.21 1.28 -0.06; Rh 2.15 -0.67 -3.66; Rh -1.25 2.08 -3.31; Rh -1.40 -1.33 -0.51; Rh -2.47 -0.46 -3.53"}}, {"site_under_the_outermost_atoms_Å": 4.2, "the_guest_lies": "in the site", "formation_energy_eV": {"rev-vdW-DF2": 3.72, "RPBE": 3.59, "BEEF-vdW": 3.55, "r²SCAN+rVV10": 3.96, "range": "0.41 eV, 11% of their mean size", "signs": "agree"}, "in_rev-vdW-DF2": {"move_off_the_site_Å": 0.26, "height_over_the_clean_face's_outermost_atoms_Å": -4.18, "nearest_neighbours_Å": {"Si": [2.38, 2.43], "Rh": [2.57, 2.58, 2.59, 2.6, 2.67, 2.77]}, "bader_charge_e": -0.69, "largest_move_of_a_film_atom_Å": 0.34, "it_and_its_neighbours_Å": "Ir 0.00 0.00 -4.18; Si -1.07 -1.50 -2.68; Si -2.08 -0.68 -5.22; Rh 0.13 -1.17 -6.46; Rh 1.30 -2.10 -3.42; Rh -2.25 0.77 -3.14; Rh 0.03 2.49 -3.45; Rh 2.45 0.52 -3.27; Rh 1.38 1.37 -6.15"}}], "run_times": ["rev-vdW-DF2 single points on a crystal at several volumes in VASP, 3 runs (1 to 8 atoms): 359 to 872 s each on 16 vCPUs (AMD EPYC).", "RPBE single points on a crystal at several volumes in VASP, 3 runs (1 to 8 atoms): 23 to 295 s each on 16 vCPUs (AMD EPYC).", "BEEF-vdW single points on a crystal at several volumes in VASP, 3 runs (1 to 8 atoms): 226 to 846 s each on 16 vCPUs (AMD EPYC, Intel Xeon).", "r²SCAN+rVV10 single points on a crystal at several volumes in VASP, 3 runs (1 to 8 atoms): 80 to 819 s each on 16 vCPUs (AMD EPYC).", "a search with the learned potential PET-MAD, 5 runs (64 atoms): 43 to 92 s each on 16 vCPUs (AMD EPYC).", "rev-vdW-DF2 relaxation of a slab in VASP, with the learned potential PET-MAD choosing the steps, 8 runs (64 atoms): 979 to 2,576 s each on 16 vCPUs (AMD EPYC, Intel Xeon).", "rev-vdW-DF2 single point on a slab in VASP, with Bader's charges by critic2, 5 runs (64 atoms): 477 to 937 s each on 16 vCPUs (AMD EPYC, Intel Xeon).", "RPBE, BEEF-vdW and r²SCAN+rVV10 single points on a slab in VASP, 5 runs (64 atoms): 2,163 to 3,901 s each on 16 vCPUs (AMD EPYC, Intel Xeon).", "rev-vdW-DF2 test for spin in VASP, 5 runs (64 atoms): 1,101 to 6,781 s each on 16 vCPUs (AMD EPYC)."]}